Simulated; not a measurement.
{"formula": "Zn5Al2S8", "space_group": "I-4m2", "property": "orbital make-up of the electronic states", "method": {"name": "r²SCAN, with Löwdin's projections of the states", "program": "our DFT code", "known_error": "In our tests on 61 crystals, our DFT code and VASP agreed within 0.05 eV on a centre and 1 point on a share nine times in ten, but another choice of orbitals often changes a share by 10 to 60% of itself, and typically moves a centre by 0.1 eV, or by 0.3 for an early metal's d and 0.7 for a metal's p."}, "notes": ["Our DFT code projects the states on free atoms' orbitals, made orthogonal by Löwdin's method, and our own script averages over energy, so counts and shares are approximate.", "A shell's centre is the mean energy of the middle 80% of its filled states, over all its element's atoms, and its marks are the means around their 10% and 90% points. Its count includes its share of the bonds, so a formally empty shell has one too.", "In our tests against measurement (in arXiv:1505.05245 and arXiv:2007.11150), r²SCAN put the d states of Zn and Cd 1.6 to 3.2 eV too high.", "Energies are from the valence-band top, and states are counted down to −17 eV. A shell may have gaps between its marks, so its centre is a mean and needn't be a level. Weight in a distant band can pull a mark far out, and the centre too.", "The shares of the highest filled and the lowest empty state are means over any states that are degenerate with them. Those within 0.3 eV can differ, since a flatter band nearby can outweigh that state.", "The remaining notes are on the crystal's structure and ground state.", "The gap in r²SCAN is typically 20 to 30% too narrow, by our tests."], "caution": "Some of these results are doubtful; see the notes after them.", "values": {"filled_shells": {"Zn 3d": {"electrons_per_atom": 10.0, "centre_eV": -6.19, "lower_mark_eV": -6.6, "upper_mark_eV": -5.3}, "Al 3p": {"electrons_per_atom": 1.6, "centre_eV": null, "lower_mark_eV": null, "upper_mark_eV": -2.1}, "S 3p": {"electrons_per_atom": 5.0, "centre_eV": -2.58, "lower_mark_eV": -5.6, "upper_mark_eV": -0.7}}, "shares_within_0.3_eV_of_the_valence_band_top_percent": {"S 3p": 92, "Zn 3d": 4, "Al 3p": 1, "the rest": 3}, "shares_within_0.3_eV_of_the_conduction_band_bottom_percent": {"S 3p": 7, "Al 3p": 4, "the rest": 89}, "shares_of_the_highest_filled_state_percent": {"S 3p": 93, "Zn 3d": 4, "the rest": 3}, "shares_of_the_lowest_empty_state_percent": {"S 3p": 4, "Al 3p": 3, "the rest": 94}}, "structure": {"cell": {"a": 7.563, "c": 10.525}, "sites": [["Zn", "2a", 0, 0, 0], ["Zn", "8h", 0.2377, 0.7377, 0.25], ["Al", "4f", 0, 0.5, 0.0085], ["S", "8i", 0.2446, 0, 0.6147], ["S", "8i", 0.2554, 0, 0.1247]], "relaxed_in": "r²SCAN", "starting_structure": "a calculated one, made by putting other elements into a structure from the Materials Project or the Crystallography Open Database and relaxing it with the learned potential PET-OMat"}, "ground_state": {"method": "r²SCAN", "program": "our DFT code", "energy_above_hull_meV_per_atom": 28, "magnetic_order": "none"}, "notes_on_the_results": {"notes": ["Part of Al 3p lies far down, among the s bands, which pull its lower mark down to −12.9 eV, and can pull its centre too, which comes out at −6.77 eV, so neither is given as a value.", "The rest of the states lies in shells that aren't named, such as most elements' outer s, or in no orbital, as between the atoms. At the conduction-band bottom it is so large that the named shells are a poor description. Most metals' empty p shells aren't projected on, so their neighbours' counts and shares take in part of that weight."]}, "run_times": {"this_property": ["Our DFT code, r²SCAN single point with density of states (15 atoms, 5×5×5 k-mesh, 11×11×11 k-mesh for the density of states): 34 s on 16 vCPUs (AMD EPYC)."]}}